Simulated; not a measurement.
{"material": "amorphous Si₇₀C₁₇B₁₃ at 2.531 g/cm³", "nominal_atomic_percent": {"B": 13.0, "C": 17.0, "Si": 70.0}, "how_its_cells_were_made": "Learned potentials (NEPs) cooled 6 melts of about 100 atoms (starting temperature 3000 to 3400 K) at 6.6 to 450 K/ps, at the stated density. Of several coolings of each, the amorphous one of lowest energy was annealed by the learned potential PET-MAD. The amorphous ones were 4 from NEP89 and 2 from the NEP fitted to PBEsol. VASP, in r²SCAN+rVV10 without spin, then relaxed each glass's atoms at 0 K. Springs hindered gas molecules from forming while it was hot. The density is an input. So fast a quench leaves far more dangling bonds than a real film has, and the composition may really crystallise or unmix.", "cell": "Number 2 of 6. One cell's values scatter about the glass's.", "atoms_in_the_cell": {"B": 14, "C": 17, "Si": 71}, "structure": {"method": "A learned potential's quench, last relaxed in r²SCAN+rVV10 by our DFT code.", "cubic_cell_side_angstrom": 11.552, "positions_angstrom": {"B": [[11.2, 6.94, 6.48], [9.41, 10.16, 6.45], [9.32, 5.43, 7.73], [2.31, 11.1, 11.26], [2.82, 3.5, 4.29], [8.77, 2.86, 9.45], [7.61, 10.6, 1.76], [0.2, 1.84, 6.61], [4.33, 4.66, 9.67], [10.17, 3.23, 2.09], [1.73, 0.11, 9.45], [2.49, 4.07, 10.05], [0.97, 0.65, 11.0], [9.63, 1.43, 1.79]], "C": [[0.21, 0.31, 9.65], [3.49, 3.53, 8.99], [10.79, 6.03, 7.81], [5.82, 4.38, 10.24], [0.87, 3.3, 7.0], [8.14, 2.52, 10.84], [10.34, 2.98, 9.27], [0.73, 1.99, 0.22], [8.67, 2.67, 2.23], [2.69, 0.94, 8.48], [3.76, 11.24, 0.59], [5.57, 1.32, 9.91], [7.17, 11.38, 0.52], [10.29, 4.19, 0.74], [8.11, 5.78, 8.5], [7.75, 2.96, 8.25], [0.98, 4.45, 9.93]], "Si": [[4.01, 2.96, 5.83], [6.77, 0.42, 4.5], [10.9, 1.38, 8.37], [10.08, 11.08, 10.08], [5.03, 9.89, 9.44], [2.66, 7.68, 10.89], [7.21, 4.03, 5.04], [4.82, 4.75, 1.7], [1.36, 0.65, 5.42], [10.68, 6.04, 0.86], [8.69, 0.87, 0.03], [7.68, 6.88, 2.83], [3.8, 1.85, 9.69], [11.3, 7.36, 2.82], [11.29, 3.34, 10.88], [7.96, 9.16, 7.72], [5.53, 4.64, 6.54], [1.48, 8.79, 7.95], [5.45, 0.88, 6.38], [6.79, 4.54, 8.6], [5.8, 7.81, 9.92], [11.5, 4.28, 8.33], [11.3, 9.73, 2.48], [7.18, 2.42, 3.31], [10.82, 8.97, 10.58], [0.76, 10.12, 4.58], [0.02, 7.29, 9.02], [4.84, 6.51, 5.33], [6.39, 8.13, 4.36], [8.39, 8.58, 5.51], [2.92, 4.83, 0.36], [2.09, 1.79, 3.46], [1.42, 6.45, 5.68], [7.89, 8.64, 1.38], [1.2, 4.17, 5.32], [3.18, 0.09, 6.86], [2.54, 2.72, 7.63], [8.74, 3.59, 6.77], [2.73, 9.71, 9.74], [5.53, 11.4, 11.13], [3.64, 5.26, 3.65], [9.2, 7.56, 11.36], [6.28, 2.68, 10.93], [6.1, 10.16, 3.12], [8.48, 3.74, 0.65], [8.8, 11.43, 8.09], [0.15, 1.84, 1.98], [0.94, 6.06, 10.94], [4.03, 9.98, 2.02], [3.64, 1.2, 1.76], [1.0, 9.65, 0.45], [3.78, 9.38, 6.28], [10.71, 3.75, 4.02], [3.76, 7.75, 1.39], [9.03, 0.02, 5.03], [3.99, 6.57, 9.21], [2.87, 9.32, 4.06], [3.22, 7.2, 7.05], [8.0, 7.38, 9.32], [6.0, 7.43, 0.7], [2.12, 7.13, 3.41], [11.21, 9.09, 6.43], [5.51, 2.53, 1.67], [8.87, 5.3, 4.07], [2.55, 2.51, 0.22], [6.76, 1.35, 8.31], [10.04, 2.09, 5.57], [5.8, 10.09, 7.25], [10.03, 7.1, 4.87], [6.6, 5.25, 0.22], [9.39, 11.13, 2.7]]}}, "density": {"method": "It's an input.", "g_per_cm3": 2.53}, "pressure": {"method": "The static pressure at that density, in r²SCAN+rVV10 by our DFT code.", "known_error": "It was within 1.5 GPa of VASP's in 19 films. It depends on the quench, and isn't a prediction of a deposited film's stress.", "gpa": -0.3}, "thermal_conductivity": {"method": "Calculated by the harmonic theory of Allen and Feldman, in r²SCAN+rVV10 without spin, by our plane-wave PAW DFT code. That relaxed the cell's atoms again at its volume, to 0.003 eV/Å, and found its force constants by perturbation theory, at 500 eV and the k-point (¼, ¼, ¼). They were interpolated to 4×4×4 wavevectors. The long-ranged forces of the Born charges are left out in this cell, where the filled and empty levels at that k-point, which may be a defect's, lie within 0.5 eV, and the levels there are smeared by 0.05 eV. A mode's diffusivity sums its couplings to the others by the heat flux, and we gave that sum's delta function a Gaussian's standard deviation of 1.3 meV, which is four spacings of the lower half of the modes. The modes have Bose–Einstein statistics, and the structure is frozen at every temperature. Anharmonicity, the long free paths of sound waves, any electrons' heat and a film's interfaces are left out.", "known_error": "It failed its check, and can read far too low. For 17 films of silicon nitride, silicon and carbon at room temperature, it gave a median 0.7 of the measured value, and 0.4 to 1.0 for eight in ten. It told them apart no better than one constant does. Hydrogenated silicon came out at a third of the measured value, and a bulk diamond-like carbon at under a tenth. Three carbon films read 0.8 to 1.5 at room temperature, and 0.4 to 0.9 at 100 K.", "cautions": ["Some of these results are doubtful; see the notes after them."], "at_300_k_w_per_m_k": 0.779, "along_x_y_and_z_at_300_k_w_per_m_k": [0.841, 0.733, 0.764], "by_temperature_w_per_m_k": {"100 K": 0.414, "150 K": 0.578, "200 K": 0.678, "250 K": 0.74, "300 K": 0.779, "400 K": 0.825, "500 K": 0.848, "600 K": 0.861}, "notes_on_the_results": {"cautions": ["In this cell, halving or doubling the Gaussian changes the value at 100 K by 15%."]}}, "run_times": ["r²SCAN+rVV10 relaxation, perturbation theory and Allen–Feldman sums in our DFT code (102 atoms): 463 s on 16 vCPUs (AMD EPYC)."]}